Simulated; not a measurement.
{"formula": "Cs3Mo2O7Br", "space_group": "P6_3/mmc", "property": "electric field gradients and quadrupole couplings", "method": {"name": "r²SCAN", "program": "dft", "known_error": "In our tests on 74 crystals, 83 quadrupole couplings of various elements lay typically 10% from the measured ones, and within 25% four times in five, though small ones can be far off."}, "notes": ["The gradients are for atoms at rest. Vzz is the tensor's principal value of largest size. A coupling is the size of eQVzz/h, for the isotope's tabulated quadrupole moment Q (Stone, IAEA, INDC(NDS)-0833, 2021). A site's number counts its element's sites in the structure's order.", "The remaining notes are on the crystal's structure and ground state.", "In a wide-gap oxide of Ti, V, Nb, Ta, Mo or W, the gap in r²SCAN is typically 0 to 15% below the measured edge of absorption, by our tests."], "caution": "Some of these results are doubtful; see the notes after them.", "structure": {"cell": {"a": 6.428, "c": 16.622}, "sites": [["Cs", "2c", "1/3", "2/3", 0.25], ["Cs", "4f", "1/3", "2/3", 0.5419], ["Mo", "4e", 0, 0, 0.1363], ["O", "2b", 0, 0, 0.25], ["O", "12k", 0.1462, 0.2924, 0.0997], ["Br", "2d", "1/3", "2/3", 0.75]], "relaxed_in": "r²SCAN", "starting_structure": "a measured one from the Crystallography Open Database"}, "values": {"sites": {"Cs1": {"Vzz_1e21_V_per_m2": -2.88, "asymmetry": 0.0, "isotope": "133Cs", "quadrupole_coupling_size_MHz": 0.239, "highest_NQR_line_MHz": 0.051}, "Cs2": {"Vzz_1e21_V_per_m2": -7.82, "asymmetry": 0.0, "isotope": "133Cs", "quadrupole_coupling_size_MHz": 0.648, "highest_NQR_line_MHz": 0.139}, "Mo": {"Vzz_1e21_V_per_m2": -0.36, "asymmetry": 0.0, "isotope": "95Mo", "quadrupole_coupling_size_MHz": 0.192, "highest_NQR_line_MHz": 0.058}, "O1": {"Vzz_1e21_V_per_m2": 6.14, "asymmetry": 0.0, "isotope": "17O", "quadrupole_coupling_size_MHz": 3.8, "highest_NQR_line_MHz": 1.14}, "O2": {"Vzz_1e21_V_per_m2": -2.28, "asymmetry": 0.84, "isotope": "17O", "quadrupole_coupling_size_MHz": 1.41, "highest_NQR_line_MHz": 0.383}, "Br": {"Vzz_1e21_V_per_m2": -1.35, "asymmetry": 0.0, "Vzz_axis": "along c (towards a neighbouring Cs)", "isotope": "79Br", "quadrupole_coupling_size_MHz": 10.1, "highest_NQR_line_MHz": 5.03}}}, "ground_state": {"method": "r²SCAN", "program": "dft", "energy_above_hull_meV_per_atom": 0, "magnetic_order": "none"}, "notes_on_the_results": {"notes": ["By Löwdin's projections, Br's p orbital along the axis of Vzz holds 1.81 electrons, and the two across it 1.84 each on average. These counts move charge from anions to cations, so they compare only between sites with like neighbours, and to about 0.03 electron. In our tests an imbalance of under 0.2 electron followed the gradient poorly.", "Where the asymmetry is near 1, Vzz's sign and axis say little."]}, "run_times": {"this_property": ["r²SCAN single point with electric field gradients (26 atoms, 108 k-points): 29 s on 4 vCPUs (AMD EPYC).", "r²SCAN single point (26 atoms, 108 k-points): 42 s on 4 vCPUs (AMD EPYC).", "Together these used 4.7 vCPU-minutes."]}}